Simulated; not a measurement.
{"formula": "CsYTe3O8", "space_group": "R-3", "property": "an insulator's gap by self-consistent GW, with excitons in the screening", "method": {"name": "QSGW with the vertex, starting from the crystal as relaxed in r²SCAN", "program": "VASP 6.6.1; our DFT code", "as_run": ["QSGW with the vertex, by VASP on top of our DFT code's G₀W₀, on the structure that r²SCAN relaxed in our DFT code, without spin–orbit coupling or phonons. Starting from HSE06, the levels and orbitals are iterated in both G and the screening, first plainly and then with the attraction between electrons and holes in the screening."], "by_quantity": ["band gap, least direct gap: QSGW with the vertex"], "in_general": "Quasiparticle self-consistent GW, with a vertex that adds the attraction between electrons and holes to its screening, and so removes most of plain QSGW's excess. A like method missed measured gaps by 0.3 eV on average over 101 crystals (Großmann and colleagues, 2025). Spin–orbit coupling and phonons, which both narrow gaps, are left out. Our DFT code calculates the first step and VASP the further cycles. Our own scripts extrapolate the first step in plane waves and k-points, add the cycles' change, corrected for their coarse mesh, and interpolate onto denser bands.", "caveats": ["The vertex's step is from 4 k-points, with 84 filled bands and 29 empty ones. The numerical error is about ±0.48 eV, its largest part from the vertex's bands and cycles."]}, "notes": ["QSGW with the vertex, by VASP on top of our DFT code's G₀W₀, on the structure that r²SCAN relaxed in our DFT code, without spin–orbit coupling or phonons. Starting from HSE06, the levels and orbitals are iterated in both G and the screening, first plainly and then with the attraction between electrons and holes in the screening.", "The attraction between electrons and holes makes the electrons screen more strongly, and that is what narrows the gap."], "structure": {"cell": {"a": 7.341, "c": 29.149}, "sites": [["Cs", "6c", 0, 0, 0.1422], ["Y", "3a", 0, 0, 0], ["Y", "3b", 0, 0, 0.5], ["Te", "18f", 0.0011, 0.4972, 0.9402], ["O", "6c", 0, 0, 0.261], ["O", "6c", 0, 0, 0.383], ["O", "18f", 0.0062, 0.2486, 0.9515], ["O", "18f", 0.0413, 0.5244, 0.1227]], "relaxed_in": "r²SCAN", "starting_structure": "a measured one from the Crystallography Open Database"}, "values": {"band_gap_by_QSGW_with_the_vertex_in_eV": 6.08, "least_direct_gap_by_QSGW_with_the_vertex_in_eV": 6.13}, "notes_on_the_results": {"notes": ["Band gap by QSGW with the vertex: 6.08 eV, indirect, from a point near k = (0, 0.39, 0.3) to a point near k = (0.65, −0.29, 0.49). The least direct gap is 6.13 eV, at a point near k = (0.48, −0.19, 0.17). Other k-points, in another valley or along a flat band, lie so near an edge in energy that whether the gap is direct is too close to tell. Taken at face value, the valence band is 0.05 eV lower at a point near k = (0.29, 0, 1.25) than at a point near k = (0, 0.39, 0.3). Here k is in the reciprocal axes of the conventional cell.", "Between the two edge states HSE06 gives a gap of 4.68 eV, one step of GW from it gives 5.69, QSGW gives 6.39 and QSGW with the vertex gives 6.08.", "Spin–orbit coupling narrows r²SCAN's gap by 0.04 eV, which isn't included."], "on_the_method": {"uncertainty_of_the_calculation": {"band gap": "0.48 eV"}}}, "run_times": {"this_calculation": ["Our DFT code, G₀W₀@HSE06 quasiparticle energies with their ground state (26 atoms, 2×2×2 k-mesh, 1,146 bands, 100 eV screening cutoff): 60 s on 16 vCPUs (Intel Xeon).", "Our DFT code, G₀W₀@HSE06 quasiparticle energies with their ground state (26 atoms, 16 k-points, 1,146 bands, 100 eV screening cutoff): 22 s on 60 vCPUs (AMD EPYC).", "Our DFT code, G₀W₀@r²SCAN quasiparticle energies with their ground state, 3 runs (26 atoms, 1 k-point): from 9 s (1,146 bands, 100 eV screening cutoff) to 77 s (2,298 bands, 165 eV screening cutoff) on 4 vCPUs (AMD EPYC), summing to 2.1 min.", "Our DFT code, G₀W₀@r²SCAN quasiparticle energies with their ground state (26 atoms, 1 k-point, 4,433 bands, 260 eV screening cutoff): 92 s on 16 vCPUs (AMD EPYC).", "Our DFT code, r²SCAN single point with band energies, 2 runs (26 atoms, 25 k-points): 6 s (bands at 2 k-points) and 7 s (bands at 4 k-points) on 4 vCPUs (AMD EPYC).", "Our DFT code, r²SCAN+SOC single point with band energies (26 atoms, 25 k-points, with a search for the band edges over many further k-points): 28 s on 16 vCPUs (AMD EPYC)."]}}